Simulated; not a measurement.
{"formula": "Fr2H2Po", "space_group": "C2/c", "property": "Bader charges", "method": {"name": "r²SCAN+rVV10, with Bader's analysis of the density", "program": "our DFT code", "known_error": "In our tests on over 100 crystals, our DFT code's and VASP's mean charges of an element differed by 0.01 e in the median, and by about 0.3 e at most, in perchlorates, where our DFT code's match a calculation with all the electrons."}, "notes": ["A Bader charge is not an oxidation state: in a salt it's usually smaller, and in an alloy it also counts how the atoms share the space.", "Our own script averages the atoms' charges, and gives any maximum of the density on a bond between two like atoms of a non-metal or metalloid to those atoms.", "The values leave out spin–orbit coupling.", "The remaining notes are on the crystal's structure and ground state.", "Nearly all the compounds of Fr and Po from which the hull is built are copies of like elements' compounds, so a missing competing phase is likelier than usual.", "Without spin–orbit coupling, the gap in r²SCAN+rVV10 of a compound of Pb, Bi or Po can be far wider than the real one, as it is in PbTe and Bi₂Te₃.", "With spin–orbit coupling a gap in r²SCAN+rVV10 is usually too narrow, so it needn't be nearer the real one than the gap without."], "structure": {"cell": {"a": 11.374, "b": 6.418, "c": 11.137, "beta": 110.65}, "sites": [["Fr", "8f", 0.1279, 0.2313, 0.128], ["H", "8f", 0.225, 0.2899, 0.4849], ["Po", "4e", 0, 0.7271, 0.25]], "relaxed_in": "r²SCAN+rVV10", "starting_structure": "a guess, made by putting other elements into another crystal's structure, with its cell estimated from like compounds, by learned potentials and a fit to DFT's volumes"}, "values": {"mean_charges_e": {"Fr": 0.72, "H": -0.02, "Po": -1.4}, "mean_basin_volumes_Å3": {"Fr": 49.0, "H": 11.7, "Po": 68.8}}, "ground_state": {"method": "r²SCAN+rVV10", "program": "our DFT code", "energy_above_hull_meV_per_atom": 0, "magnetic_order": "none"}, "run_times": {"this_property": ["Our DFT code, r²SCAN+rVV10 single point with Bader charges (10 atoms, 108 k-points): 21 s on 16 vCPUs (Intel Xeon)."]}}